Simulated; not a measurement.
{"formula": "YInF6", "space_group": "Fm-3m", "property": "point defect", "of": {"defect": "In vacancy"}, "method": {"name": "r²SCAN supercell at one k-point, searched from several starting structures in PBEsol, corrected for its size, and set against HSE06's band edges", "program": "VASP 6.6.1, with our DFT code for the band edges and the permittivity, and pydefect 0.10.1 for the correction"}, "notes": ["Each charge's spin was chosen at a k-point that splits degenerate levels, and in PBEsol unless another came close there, so a higher one may be the true one. Only the nearest neighbours are listed, so longer bonds may be left out.", "The remaining notes are on the crystal's structure and ground state.", "The gap of a halide in r²SCAN is typically 25 to 35% too narrow, by our tests."], "caution": "Some of these results are doubtful; see the notes after them.", "values": {"stable_charges": null, "transition_levels": null, "formation_energy_with_fermi_level_at_valence_band_top_eV": null, "formation_energy_with_fermi_level_in_mid_gap_eV": null}, "structure": {"cell": {"a": 8.488}, "sites": [["Y", "4a", 0, 0, 0], ["In", "4b", 0.5, 0.5, 0.5], ["F", "24e", 0.2558, 0, 0]], "relaxed_in": "r²SCAN", "starting_structure": "a calculated one from the Alexandria database"}, "ground_state": {"method": "r²SCAN", "program": "our DFT code", "energy_above_hull_meV_per_atom": 53, "magnetic_order": "none"}, "notes_on_the_results": {"notes": ["Charges from +3 to −3 were calculated, in a supercell of 48 atoms whose images lie 10.4 Å apart. There, at one mean-value k-point, away from Γ, VASP relaxed 42 defect structures with PBEsol, and then, with r²SCAN, the best at each charge that the defect held. A relaxation stops, often at its first step in the second functional, once it is predicted to gain under 4 meV more in the first or 8 meV in the second, and that gain is counted. One that runs out of steps may have up to 50 meV left. The size correction (after Kumagai and Oba) uses a static permittivity of 5.5.", "The band edges are HSE06's, by our DFT code, 8.3 eV apart. Aligned by the mean electrostatic potential, HSE06's valence-band top lies 1.10 eV below r²SCAN's, and its conduction-band bottom 0.31 eV above r²SCAN's, whose gap is 6.89 eV with the supercell's settings. Unless it is said below, a deep level stays put while those edges move, so its depth changes by that edge's shift.", "The defect's levels aren't settled, since at a charge of +2 and −1 a run didn't finish or didn't settle.", "The study goes on without counting those runs of the defect, so none of the numbers below is settled. As the Fermi level rises through the gap, the defect's charge goes from +3 to +2, then +1, then 0, then −1, then −2, then −3. (+3/+2) lies 1.12 eV above the valence-band top and 7.18 eV below the conduction-band bottom. (+2/+1) lies 1.76 eV above the valence-band top and 6.53 eV below the conduction-band bottom. (+1/0) lies 1.88 eV above the valence-band top and 6.41 eV below the conduction-band bottom. (0/−1) lies 2.91 eV above the valence-band top and 5.38 eV below the conduction-band bottom. (−1/−2) lies 3.98 eV above the valence-band top and 4.31 eV below the conduction-band bottom. (−2/−3) lies 3.99 eV above the valence-band top and 4.31 eV below the conduction-band bottom.", "At a charge of −3, its 6 nearest F (at first 2.07 Å away) move about 0.1 Å outwards. At a charge of −2, with one unpaired electron and 95% of the atoms' spin on six F, its 6 nearest F (at first 2.07 Å away) move about 0.05 Å outwards. At a charge of −1, one F atom nearby moves 2.5 Å, and then has 1 F at 1.67 Å. At a charge of 0, with one unpaired electron and 86% of the atoms' spin on two F, one F atom nearby moves 2.5 Å, and then has 1 F at 1.69 Å. At a charge of +1, with four unpaired electrons and 97% of the atoms' spin on six F, one F atom nearby moves 2.0 Å, and then has 2 F at 1.93 Å, while one other F atom moves 1.4 Å.", "Formation energy, not settled: 5.42 eV with the Fermi level in mid-gap (2.21 eV at the valence-band top and −7.02 eV at the conduction-band bottom), under the conditions of growth that favour the defect most, with a chemical potential, counted from the element at 0 K, of −7.95 eV for In, in equilibrium with F₂ gas at 1000 K and 1 bar and solid InF₃ from the Materials Project. Under the conditions that favour it least, it costs 7.90 eV more. Where the energy is below zero, the defect would form until it had moved the Fermi level. These energies put the crystal 53 meV per atom above its competing phases of other formulas, so it is taken as level with them, which narrows the chemical potentials' range or fixes them.", "At a charge of −2 the defect can capture an electron from the conduction-band bottom, which frees 4.31 eV. Its luminescence isn't settled, since its levels aren't, so these numbers are only for information. The atoms then move, by 1.2 amu^½ Å in mass-weighted distance, and give 1.17 eV to phonons, so the emission peaks at 3.14 eV. Of that relaxation, 0.77 eV is the correction for the cell's size, mostly for the ions' polarisation beyond it. The motion and its forces are only those within the cell. By the forces that set off that motion, the phonons' mean energy is 71 meV, and so the Huang–Rhys factor is 16. That makes the band 0.68 eV wide at half its height in the cold, and 0.72 eV at 300 K. The two states' parabolas cross 2.1 eV up, which is the classical barrier to capture without light. Any error in HSE06's gap passes into these energies.", "At a charge of +3, +2, +1, 0, −1, −2 and −3 at least one starting structure didn't settle, or rearranged the whole cell, and is left out. At a charge of −1 or above, the vacancy's holes can bond the anions around it in many ways. So further starting structures brought those anions together, or moved one towards the empty site. The most promising new structures, if any, were also relaxed in r²SCAN, and count where it finds them clearly lower. A still lower one isn't ruled out. Not every starting structure settled in the search for a distortion that traps a hole at a charge of −3, so a lower state at a charge of −2 may have been missed.", "These further numbers aren't settled. At a charge of −2 the search for a trapped hole found one that is bound by 5.55 eV, but without the hole that structure relaxes in PBEsol to 0.61 eV below the counted one at −3. The distortion that traps the hole costs 2.57 eV, so that its light would peak at 0.17 eV."], "on_the_method": {"known_error": "This sort of defect wasn't checked systematically, but donors' levels deeper than 0.1 eV were 0.4 eV from measured ones on average, and anion vacancies' 0.6 eV; formation energies were 0.5 eV off for Schottky and Frenkel pairs, nearly all in halides, and a like calculation of neutral oxygen vacancies was 0.8 eV off."}}, "run_times": {"this_property": ["Our DFT code, r²SCAN single point (8 atoms, 4×4×4 k-mesh): 7 s on 4 vCPUs (Intel Xeon).", "Our DFT code, HSE06 single point (8 atoms, 3×3×3 k-mesh): 4 s on 16 vCPUs (AMD EPYC).", "Our DFT code, r²SCAN single point with band energies (8 atoms, 5×5×5 k-mesh, bands at 4 k-points): 8 s on 4 vCPUs (Intel Xeon).", "Our DFT code, r²SCAN DFPT Γ-point phonons, permittivity and Born charges with their ground state (8 atoms, 4×4×4 k-mesh, further k-points of its own for the field's response): 26 s on 4 vCPUs (AMD EPYC).", "pydefect, finite-size charge corrections, 45 runs: 1 to 3 s each on 4 vCPUs, summing to 97 s.", "Its runs, timed or not, include those on the perfect crystal, and any on an element, but not those behind its hull of competing phases."]}}